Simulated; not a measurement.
{"formula": "Li2Ba2BiP", "space_group": "P-6m2", "property": "electric field gradients and quadrupole couplings", "method": {"name": "r²SCAN+rVV10", "program": "dft", "known_error": "In our tests on 74 crystals, 83 quadrupole couplings of various elements lay typically 10% from the measured ones, and within 25% four times in five, though small ones can be far off."}, "notes": ["The gradients are for atoms at rest. Vzz is the tensor's principal value of largest size. A coupling is the size of eQVzz/h, for the isotope's tabulated quadrupole moment Q (Stone, IAEA, INDC(NDS)-0833, 2021, and for Bi arXiv:2503.19488). A site's number counts its element's sites in the structure's order. The gradients are calculated with harder PAW data than usual, which can change the gradients at elements other than Bi by about a tenth.", "Spin–orbit coupling is left out, which can move the gradients at and beside Bi. In our tests it moved some heavy elements' by next to nothing, and Bi's in Bi₂Se₃ by over half.", "The remaining notes are on the crystal's structure and ground state.", "The ground state's two gaps alone don't show whether spin–orbit coupling has inverted the bands.", "Without spin–orbit coupling, the gap in r²SCAN+rVV10 of a compound of Pb, Bi or Po can be far wider than the real one, as it is in PbTe and Bi₂Te₃.", "With spin–orbit coupling a gap in r²SCAN+rVV10 is usually too narrow, unless the bands are inverted, so it needn't be nearer the real one than the gap without."], "structure": {"cell": {"a": 4.749, "c": 8.942}, "sites": [["Li", "1a", 0, 0, 0], ["Li", "1d", "1/3", "2/3", 0.5], ["Ba", "2i", "2/3", "1/3", 0.234], ["Bi", "1b", 0, 0, 0.5], ["P", "1c", "1/3", "2/3", 0]], "relaxed_in": "r²SCAN+rVV10", "starting_structure": "a calculated one from the Open Quantum Materials Database"}, "values": {"sites": {"Li1": {"Vzz_1e21_V_per_m2": 0.28, "asymmetry": 0.0, "isotope": "7Li", "quadrupole_coupling_size_MHz": 0.27, "highest_NQR_line_MHz": 0.135}, "Li2": {"Vzz_1e21_V_per_m2": 0.26, "asymmetry": 0.0, "isotope": "7Li", "quadrupole_coupling_size_MHz": 0.252, "highest_NQR_line_MHz": 0.126}, "Ba": {"Vzz_1e21_V_per_m2": -1.94, "asymmetry": 0.0, "isotope": "137Ba", "quadrupole_coupling_size_MHz": 11.1, "highest_NQR_line_MHz": 5.54}, "Bi": {"Vzz_1e21_V_per_m2": 14.9, "asymmetry": 0.0, "Vzz_axis": "along c", "isotope": "209Bi", "quadrupole_coupling_size_MHz": 152, "highest_NQR_line_MHz": 25.3}, "P": {"Vzz_1e21_V_per_m2": -0.82, "asymmetry": 0.0}}}, "ground_state": {"method": "r²SCAN+rVV10", "program": "dft", "energy_above_hull_meV_per_atom": 38, "magnetic_order": "none"}, "notes_on_the_results": {"notes": ["By Löwdin's projections, Bi's p orbital along the axis of Vzz holds 1.38 electrons, and the two across it 1.44 each on average. These counts move charge from anions to cations, so they compare only between sites with like neighbours, and to about 0.03 electron. In our tests an imbalance of under 0.2 electron followed the gradient poorly."]}, "run_times": {"this_property": ["r²SCAN+rVV10 single point with electric field gradients (6 atoms, 320 k-points, 800 eV cutoff): 42 s on 4 vCPUs (Intel Xeon).", "r²SCAN+rVV10 single point (6 atoms, 320 k-points): 20 s on 4 vCPUs (Intel Xeon).", "Together these used 4.1 vCPU-minutes."]}}